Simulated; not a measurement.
{"formula": "Cs5Au2", "space_group": "C2/c", "property": "electric field gradients and quadrupole couplings", "method": {"name": "r²SCAN", "program": "dft", "known_error": "These runs use the DFT code's usual PAW data, as the ground state did."}, "notes": ["The gradients are for atoms at rest. Vzz is the tensor's principal value of largest size. A coupling is the size of eQVzz/h, for the isotope's tabulated quadrupole moment Q (Stone, IAEA, INDC(NDS)-0833, 2021). A site's number counts its element's sites in the structure's order.", "Spin–orbit coupling is left out, which can move the gradients at and beside Au. In our tests it moved some heavy elements' by next to nothing, and Bi's in Bi₂Se₃ by over half.", "The gradients are those of the magnetic state, whose order, uneven filling of the orbitals or slight distortion can give a site a gradient or an asymmetry that the structure's symmetry forbids. Where it makes a site's atoms differ, the largest is given. An NQR line leaves out the hyperfine field of that order, which would split it."], "caution": "Some of these results are doubtful; see the notes after them.", "values": {"sites": {"Cs1": {"Vzz_1e21_V_per_m2": 2.87, "asymmetry": 0.97, "isotope": "133Cs", "quadrupole_coupling_size_MHz": 0.238, "highest_NQR_line_MHz": 0.046}, "Cs2": {"Vzz_1e21_V_per_m2": -3.46, "asymmetry": 0.61, "isotope": "133Cs", "quadrupole_coupling_size_MHz": 0.287, "highest_NQR_line_MHz": 0.059}, "Cs3": {"Vzz_1e21_V_per_m2": 1.37, "asymmetry": 0.71, "isotope": "133Cs", "quadrupole_coupling_size_MHz": 0.114, "highest_NQR_line_MHz": 0.023}, "Au": {"Vzz_1e21_V_per_m2": 1.71, "asymmetry": 0.8, "Vzz_axis": "at 38° to its shortest bond (to Cs)", "isotope": "197Au", "quadrupole_coupling_size_MHz": 22.6, "highest_NQR_line_MHz": 12.4}}}, "structure": {"cell": {"a": 19.73, "b": 8.699, "c": 9.813, "beta": 96.64}, "sites": [["Cs", "4e", 0, 0.0639, 0.25], ["Cs", "8f", 0.0836, 0.3893, 0.917], ["Cs", "8f", 0.2185, 0.0745, 0.3318], ["Au", "8f", 0.1032, 0.2158, 0.5804]], "relaxed_in": "r²SCAN", "starting_structure": "a calculated one from the Alexandria database"}, "ground_state": {"method": "r²SCAN", "program": "dft", "energy_above_hull_meV_per_atom": null, "magnetic_order": "ferromagnetic"}, "notes_on_the_results": {"notes": ["The gradient at Au is less sure than the known error says. Those of linear gold(I) were 11 to 38% too small, and those of square-planar gold(III) up to 1.9 mm/s off, most of all where the measured one is near zero.", "At Cs1, Cs2 and Cs3, a coarser mesh of k-points may change the gradient by up to a quarter, or by 0.04 × 10²¹ V/m² where it is small.", "Where the asymmetry is near 1, Vzz's sign and axis say little.", "The remaining notes are on the crystal's structure and ground state.", "DFT often gives a metal weak moments that the real one lacks, so this one's may not be real.", "We don't give the energy above the hull, which is in doubt."]}, "run_times": {"this_property": ["r²SCAN single point with electric field gradients (14 atoms, 240 k-points, spin-polarised): 2.7 min on 16 vCPUs (Intel Xeon).", "r²SCAN single point with electric field gradients on a coarser k-mesh as a check (14 atoms, 120 k-points, spin-polarised): 70 s on 16 vCPUs (Intel Xeon).", "Together these used 62 vCPU-minutes."]}}